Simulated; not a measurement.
{"series": "A molecule breaks one of a surface atom's bonds (the etchant: HF; the proton's relay: none; the atom's end groups: (OH)₂; the atom's bonds to the solid: 2; the kind of bond: one to the solid)", "what_changes": "the surface and its site", "about": "These values are gathered from the members' own records, and the series may have further members that aren't given here. A pair of members is compared in the methods that have both. The methods disagree on it if two put it in opposite orders, each by more than any stated margin, and it's otherwise too close to tell if one is within that margin. Signs are counted likewise. A percentage is null where the mean size is within the margin. Agreement between methods doesn't show that they're right.", "quantities": [{"quantity": "the barrier from the lowest earlier minimum on the surface to the saddle, in eV", "methods_and_checks": ["Plane-wave PAW DFT on slabs in the DFT code, with no zero-point terms. A learned potential proposed the structures, r²SCAN+rVV10 converged them, and any other method is a single point on those. Where 17 saddles from the same search were set against experiments, mostly for small molecules on silicon and metals, r²SCAN+rVV10's energy from the gas was off by 0.38 eV on average (70% of their mean size), and too low in 16. Against seven measured activation energies of eliminations from silanes, halodisilanes and germanes in the gas, r²SCAN+rVV10 with zero-point terms was off by 0.18 eV on average (8%), and missed our mark on the changes between like reactions (0.28 eV off, or about 100% of their mean size). On those molecules ωB97M-V (7%) and CCSD(T) (5%) met our marks. The highest step of one atom's removal didn't predict the measured activation energies of eight whole etches of Si and SiO₂, and missed our mark. Three of those, all by halogens or their atoms, had a stage for which no path to a stable product was found, and the other five were off by 0.8 eV on average (about 80%). RPBE has no dispersion term, so can put a state that dispersion binds, as it does a large adsorbed molecule, far too high. The methods' agreement is therefore also counted without it. A value “on a cluster” is a hybrid's on the slab, corrected to the named method on a cluster that is cut from it, and so isn't independent of that hybrid's."], "members": [{"member": "amorphous SiO₂ with 4.1 OH per nm²; site 2; (*O)₂Si(OH)₂; bond to *O (a back bond)", "note": "Its own record lists a doubt.", "r²SCAN+rVV10": 1.13, "CCSD(T) on a cluster": 1.26, "HSE06-D3(BJ)": 1.31, "rev-vdW-DF2": 1.19, "RPBE": 1.44, "ωB97M-V": 1.15}, {"member": "α-quartz SiO₂(0001) with 9.7 geminal silanols per nm²; site 1; (*O)₂Si(OH)₂; bond to *O (a back bond)", "r²SCAN+rVV10": 1.56, "CCSD(T) on a cluster": 1.68, "HSE06-D3(BJ)": 1.71, "rev-vdW-DF2": 1.6, "RPBE": 1.74, "ωB97M-V": 1.59}], "agreement": {"margin": 0.03, "all methods but CCSD(T) on a cluster and RPBE": {"on_each_member's_sign": {"agree": 2, "disagree": 0}, "on_each_pair's_order": {"agree": 1, "disagree": 0}}, "all methods": {"on_each_member's_sign": {"agree": 2, "disagree": 0}, "on_each_pair's_order": {"agree": 1, "disagree": 0}}, "HSE06-D3(BJ) against r²SCAN+rVV10": {"on_each_member's_sign": {"agree": 2, "disagree": 0}, "on_each_pair's_order": {"agree": 1, "disagree": 0}, "mean_difference": 0.165, "mean_absolute_difference_as_percent_of_the_mean_size": 12.3, "mean_absolute_difference_in_changes_between_members_as_percent_of_their_mean_size": 7.0}, "rev-vdW-DF2 against r²SCAN+rVV10": {"on_each_member's_sign": {"agree": 2, "disagree": 0}, "on_each_pair's_order": {"agree": 1, "disagree": 0}, "mean_difference": 0.05, "mean_absolute_difference_as_percent_of_the_mean_size": 3.7, "mean_absolute_difference_in_changes_between_members_as_percent_of_their_mean_size": 4.7}, "ωB97M-V against r²SCAN+rVV10": {"on_each_member's_sign": {"agree": 2, "disagree": 0}, "on_each_pair's_order": {"agree": 1, "disagree": 0}, "mean_difference": 0.025, "mean_absolute_difference_as_percent_of_the_mean_size": 1.9, "mean_absolute_difference_in_changes_between_members_as_percent_of_their_mean_size": 2.3}, "CCSD(T) on a cluster against r²SCAN+rVV10": {"on_each_member's_sign": {"agree": 2, "disagree": 0}, "on_each_pair's_order": {"agree": 1, "disagree": 0}, "mean_difference": 0.125, "mean_absolute_difference_as_percent_of_the_mean_size": 9.3, "mean_absolute_difference_in_changes_between_members_as_percent_of_their_mean_size": 2.3}, "RPBE against r²SCAN+rVV10": {"on_each_member's_sign": {"agree": 2, "disagree": 0}, "on_each_pair's_order": {"agree": 1, "disagree": 0}, "mean_difference": 0.245, "mean_absolute_difference_as_percent_of_the_mean_size": 18.2, "mean_absolute_difference_in_changes_between_members_as_percent_of_their_mean_size": 30.2}}}, {"quantity": "the largest rise on the whole way from the reactants to the products, any desorption included, in eV", "methods_and_checks": ["Plane-wave PAW DFT on slabs in the DFT code, with no zero-point terms. A learned potential proposed the structures, r²SCAN+rVV10 converged them, and any other method is a single point on those. Where 17 saddles from the same search were set against experiments, mostly for small molecules on silicon and metals, r²SCAN+rVV10's energy from the gas was off by 0.38 eV on average (70% of their mean size), and too low in 16. Against seven measured activation energies of eliminations from silanes, halodisilanes and germanes in the gas, r²SCAN+rVV10 with zero-point terms was off by 0.18 eV on average (8%), and missed our mark on the changes between like reactions (0.28 eV off, or about 100% of their mean size). On those molecules ωB97M-V (7%) and CCSD(T) (5%) met our marks. The highest step of one atom's removal didn't predict the measured activation energies of eight whole etches of Si and SiO₂, and missed our mark. Three of those, all by halogens or their atoms, had a stage for which no path to a stable product was found, and the other five were off by 0.8 eV on average (about 80%). RPBE has no dispersion term, so can put a state that dispersion binds, as it does a large adsorbed molecule, far too high. The methods' agreement is therefore also counted without it. A value “on a cluster” is a hybrid's on the slab, corrected to the named method on a cluster that is cut from it, and so isn't independent of that hybrid's."], "members": [{"member": "amorphous SiO₂ with 4.1 OH per nm²; site 2; (*O)₂Si(OH)₂; bond to *O (a back bond)", "note": "Its own record lists a doubt.", "r²SCAN+rVV10": 1.13, "CCSD(T) on a cluster": 1.26, "HSE06-D3(BJ)": 1.31, "rev-vdW-DF2": 1.19, "RPBE": 1.44, "ωB97M-V": 1.15}, {"member": "α-quartz SiO₂(0001) with 9.7 geminal silanols per nm²; site 1; (*O)₂Si(OH)₂; bond to *O (a back bond)", "r²SCAN+rVV10": 1.56, "CCSD(T) on a cluster": 1.68, "HSE06-D3(BJ)": 1.71, "rev-vdW-DF2": 1.6, "RPBE": 1.74, "ωB97M-V": 1.59}], "agreement": {"margin": 0.03, "all methods but CCSD(T) on a cluster and RPBE": {"on_each_member's_sign": {"agree": 2, "disagree": 0}, "on_each_pair's_order": {"agree": 1, "disagree": 0}}, "all methods": {"on_each_member's_sign": {"agree": 2, "disagree": 0}, "on_each_pair's_order": {"agree": 1, "disagree": 0}}, "HSE06-D3(BJ) against r²SCAN+rVV10": {"on_each_member's_sign": {"agree": 2, "disagree": 0}, "on_each_pair's_order": {"agree": 1, "disagree": 0}, "mean_difference": 0.165, "mean_absolute_difference_as_percent_of_the_mean_size": 12.3, "mean_absolute_difference_in_changes_between_members_as_percent_of_their_mean_size": 7.0}, "rev-vdW-DF2 against r²SCAN+rVV10": {"on_each_member's_sign": {"agree": 2, "disagree": 0}, "on_each_pair's_order": {"agree": 1, "disagree": 0}, "mean_difference": 0.05, "mean_absolute_difference_as_percent_of_the_mean_size": 3.7, "mean_absolute_difference_in_changes_between_members_as_percent_of_their_mean_size": 4.7}, "ωB97M-V against r²SCAN+rVV10": {"on_each_member's_sign": {"agree": 2, "disagree": 0}, "on_each_pair's_order": {"agree": 1, "disagree": 0}, "mean_difference": 0.025, "mean_absolute_difference_as_percent_of_the_mean_size": 1.9, "mean_absolute_difference_in_changes_between_members_as_percent_of_their_mean_size": 2.3}, "CCSD(T) on a cluster against r²SCAN+rVV10": {"on_each_member's_sign": {"agree": 2, "disagree": 0}, "on_each_pair's_order": {"agree": 1, "disagree": 0}, "mean_difference": 0.125, "mean_absolute_difference_as_percent_of_the_mean_size": 9.3, "mean_absolute_difference_in_changes_between_members_as_percent_of_their_mean_size": 2.3}, "RPBE against r²SCAN+rVV10": {"on_each_member's_sign": {"agree": 2, "disagree": 0}, "on_each_pair's_order": {"agree": 1, "disagree": 0}, "mean_difference": 0.245, "mean_absolute_difference_as_percent_of_the_mean_size": 18.2, "mean_absolute_difference_in_changes_between_members_as_percent_of_their_mean_size": 30.2}}}, {"quantity": "the saddle's energy from the gas, in eV", "methods_and_checks": ["Plane-wave PAW DFT on slabs in the DFT code, with no zero-point terms. A learned potential proposed the structures, r²SCAN+rVV10 converged them, and any other method is a single point on those. Where 17 saddles from the same search were set against experiments, mostly for small molecules on silicon and metals, r²SCAN+rVV10's energy from the gas was off by 0.38 eV on average (70% of their mean size), and too low in 16. Against seven measured activation energies of eliminations from silanes, halodisilanes and germanes in the gas, r²SCAN+rVV10 with zero-point terms was off by 0.18 eV on average (8%), and missed our mark on the changes between like reactions (0.28 eV off, or about 100% of their mean size). On those molecules ωB97M-V (7%) and CCSD(T) (5%) met our marks. The highest step of one atom's removal didn't predict the measured activation energies of eight whole etches of Si and SiO₂, and missed our mark. Three of those, all by halogens or their atoms, had a stage for which no path to a stable product was found, and the other five were off by 0.8 eV on average (about 80%). RPBE has no dispersion term, so can put a state that dispersion binds, as it does a large adsorbed molecule, far too high. The methods' agreement is therefore also counted without it. A value “on a cluster” is a hybrid's on the slab, corrected to the named method on a cluster that is cut from it, and so isn't independent of that hybrid's."], "members": [{"member": "amorphous SiO₂ with 4.1 OH per nm²; site 2; (*O)₂Si(OH)₂; bond to *O (a back bond)", "note": "Its own record lists a doubt.", "r²SCAN+rVV10": 0.35, "CCSD(T) on a cluster": 0.59, "HSE06-D3(BJ)": 0.57, "rev-vdW-DF2": 0.46, "RPBE": 0.98, "ωB97M-V": 0.45}, {"member": "α-quartz SiO₂(0001) with 9.7 geminal silanols per nm²; site 1; (*O)₂Si(OH)₂; bond to *O (a back bond)", "r²SCAN+rVV10": 0.98, "CCSD(T) on a cluster": 1.24, "HSE06-D3(BJ)": 1.16, "rev-vdW-DF2": 1.05, "RPBE": 1.45, "ωB97M-V": 1.13}], "agreement": {"margin": 0.03, "all methods but CCSD(T) on a cluster and RPBE": {"on_each_member's_sign": {"agree": 2, "disagree": 0}, "on_each_pair's_order": {"agree": 1, "disagree": 0}}, "all methods": {"on_each_member's_sign": {"agree": 2, "disagree": 0}, "on_each_pair's_order": {"agree": 1, "disagree": 0}}, "HSE06-D3(BJ) against r²SCAN+rVV10": {"on_each_member's_sign": {"agree": 2, "disagree": 0}, "on_each_pair's_order": {"agree": 1, "disagree": 0}, "mean_difference": 0.2, "mean_absolute_difference_as_percent_of_the_mean_size": 30.1, "mean_absolute_difference_in_changes_between_members_as_percent_of_their_mean_size": 6.3}, "rev-vdW-DF2 against r²SCAN+rVV10": {"on_each_member's_sign": {"agree": 2, "disagree": 0}, "on_each_pair's_order": {"agree": 1, "disagree": 0}, "mean_difference": 0.09, "mean_absolute_difference_as_percent_of_the_mean_size": 13.5, "mean_absolute_difference_in_changes_between_members_as_percent_of_their_mean_size": 6.3}, "ωB97M-V against r²SCAN+rVV10": {"on_each_member's_sign": {"agree": 2, "disagree": 0}, "on_each_pair's_order": {"agree": 1, "disagree": 0}, "mean_difference": 0.125, "mean_absolute_difference_as_percent_of_the_mean_size": 18.8, "mean_absolute_difference_in_changes_between_members_as_percent_of_their_mean_size": 7.9}, "CCSD(T) on a cluster against r²SCAN+rVV10": {"on_each_member's_sign": {"agree": 2, "disagree": 0}, "on_each_pair's_order": {"agree": 1, "disagree": 0}, "mean_difference": 0.25, "mean_absolute_difference_as_percent_of_the_mean_size": 37.6, "mean_absolute_difference_in_changes_between_members_as_percent_of_their_mean_size": 3.2}, "RPBE against r²SCAN+rVV10": {"on_each_member's_sign": {"agree": 2, "disagree": 0}, "on_each_pair's_order": {"agree": 1, "disagree": 0}, "mean_difference": 0.55, "mean_absolute_difference_as_percent_of_the_mean_size": 82.7, "mean_absolute_difference_in_changes_between_members_as_percent_of_their_mean_size": 25.4}}}, {"quantity": "the adsorption energy, in eV", "methods_and_checks": ["Plane-wave PAW DFT on slabs in the DFT code, with no zero-point terms. A learned potential proposed the structures, r²SCAN+rVV10 converged them, and any other method is a single point on those. Where 17 saddles from the same search were set against experiments, mostly for small molecules on silicon and metals, r²SCAN+rVV10's energy from the gas was off by 0.38 eV on average (70% of their mean size), and too low in 16. Against seven measured activation energies of eliminations from silanes, halodisilanes and germanes in the gas, r²SCAN+rVV10 with zero-point terms was off by 0.18 eV on average (8%), and missed our mark on the changes between like reactions (0.28 eV off, or about 100% of their mean size). On those molecules ωB97M-V (7%) and CCSD(T) (5%) met our marks. The highest step of one atom's removal didn't predict the measured activation energies of eight whole etches of Si and SiO₂, and missed our mark. Three of those, all by halogens or their atoms, had a stage for which no path to a stable product was found, and the other five were off by 0.8 eV on average (about 80%). RPBE has no dispersion term, so can put a state that dispersion binds, as it does a large adsorbed molecule, far too high. The methods' agreement is therefore also counted without it. A value “on a cluster” is a hybrid's on the slab, corrected to the named method on a cluster that is cut from it, and so isn't independent of that hybrid's."], "members": [{"member": "amorphous SiO₂ with 4.1 OH per nm²; site 2; (*O)₂Si(OH)₂; bond to *O (a back bond)", "note": "Its own record lists a doubt.", "r²SCAN+rVV10": -0.78, "CCSD(T) on a cluster": -0.68, "HSE06-D3(BJ)": -0.74, "rev-vdW-DF2": -0.74, "RPBE": -0.47, "ωB97M-V": -0.7}, {"member": "α-quartz SiO₂(0001) with 9.7 geminal silanols per nm²; site 1; (*O)₂Si(OH)₂; bond to *O (a back bond)", "r²SCAN+rVV10": -0.58, "CCSD(T) on a cluster": -0.44, "HSE06-D3(BJ)": -0.55, "rev-vdW-DF2": -0.55, "RPBE": -0.29, "ωB97M-V": -0.46}], "agreement": {"margin": 0.03, "all methods but CCSD(T) on a cluster and RPBE": {"on_each_member's_sign": {"agree": 2, "disagree": 0}, "on_each_pair's_order": {"agree": 1, "disagree": 0}}, "all methods": {"on_each_member's_sign": {"agree": 2, "disagree": 0}, "on_each_pair's_order": {"agree": 1, "disagree": 0}}, "HSE06-D3(BJ) against r²SCAN+rVV10": {"on_each_member's_sign": {"agree": 2, "disagree": 0}, "on_each_pair's_order": {"agree": 1, "disagree": 0}, "mean_difference": 0.035, "mean_absolute_difference_as_percent_of_the_mean_size": 5.1, "mean_absolute_difference_in_changes_between_members_as_percent_of_their_mean_size": 5.0}, "rev-vdW-DF2 against r²SCAN+rVV10": {"on_each_member's_sign": {"agree": 2, "disagree": 0}, "on_each_pair's_order": {"agree": 1, "disagree": 0}, "mean_difference": 0.035, "mean_absolute_difference_as_percent_of_the_mean_size": 5.1, "mean_absolute_difference_in_changes_between_members_as_percent_of_their_mean_size": 5.0}, "ωB97M-V against r²SCAN+rVV10": {"on_each_member's_sign": {"agree": 2, "disagree": 0}, "on_each_pair's_order": {"agree": 1, "disagree": 0}, "mean_difference": 0.1, "mean_absolute_difference_as_percent_of_the_mean_size": 14.7, "mean_absolute_difference_in_changes_between_members_as_percent_of_their_mean_size": 20.0}, "CCSD(T) on a cluster against r²SCAN+rVV10": {"on_each_member's_sign": {"agree": 2, "disagree": 0}, "on_each_pair's_order": {"agree": 1, "disagree": 0}, "mean_difference": 0.12, "mean_absolute_difference_as_percent_of_the_mean_size": 17.6, "mean_absolute_difference_in_changes_between_members_as_percent_of_their_mean_size": 20.0}, "RPBE against r²SCAN+rVV10": {"on_each_member's_sign": {"agree": 2, "disagree": 0}, "on_each_pair's_order": {"agree": 1, "disagree": 0}, "mean_difference": 0.3, "mean_absolute_difference_as_percent_of_the_mean_size": 44.1, "mean_absolute_difference_in_changes_between_members_as_percent_of_their_mean_size": 10.0}}}, {"quantity": "the reaction energy, in eV", "methods_and_checks": ["Plane-wave PAW DFT on slabs in the DFT code, with no zero-point terms. A learned potential proposed the structures, r²SCAN+rVV10 converged them, and any other method is a single point on those. Where 17 saddles from the same search were set against experiments, mostly for small molecules on silicon and metals, r²SCAN+rVV10's energy from the gas was off by 0.38 eV on average (70% of their mean size), and too low in 16. Against seven measured activation energies of eliminations from silanes, halodisilanes and germanes in the gas, r²SCAN+rVV10 with zero-point terms was off by 0.18 eV on average (8%), and missed our mark on the changes between like reactions (0.28 eV off, or about 100% of their mean size). On those molecules ωB97M-V (7%) and CCSD(T) (5%) met our marks. The highest step of one atom's removal didn't predict the measured activation energies of eight whole etches of Si and SiO₂, and missed our mark. Three of those, all by halogens or their atoms, had a stage for which no path to a stable product was found, and the other five were off by 0.8 eV on average (about 80%). RPBE has no dispersion term, so can put a state that dispersion binds, as it does a large adsorbed molecule, far too high. The methods' agreement is therefore also counted without it. A value “on a cluster” is a hybrid's on the slab, corrected to the named method on a cluster that is cut from it, and so isn't independent of that hybrid's."], "members": [{"member": "amorphous SiO₂ with 4.1 OH per nm²; site 2; (*O)₂Si(OH)₂; bond to *O (a back bond)", "note": "Its own record lists a doubt. It's to the lowest product found, which is at another bond or site than the path. The path's own is -0.58 eV in r²SCAN+rVV10.", "r²SCAN+rVV10": -0.83, "CCSD(T) on a cluster": -0.75, "HSE06-D3(BJ)": -0.73, "rev-vdW-DF2": -0.81, "RPBE": -0.79, "ωB97M-V": -0.76}, {"member": "α-quartz SiO₂(0001) with 9.7 geminal silanols per nm²; site 1; (*O)₂Si(OH)₂; bond to *O (a back bond)", "note": "It's to the lowest product found, which is at another bond or site than the path. The path's own is -0.02 eV in r²SCAN+rVV10.", "r²SCAN+rVV10": -0.29, "CCSD(T) on a cluster": -0.17, "HSE06-D3(BJ)": -0.12, "rev-vdW-DF2": -0.15, "RPBE": 0.07, "ωB97M-V": -0.21}], "agreement": {"margin": 0.03, "all methods but CCSD(T) on a cluster and RPBE": {"on_each_member's_sign": {"agree": 2, "disagree": 0}, "on_each_pair's_order": {"agree": 1, "disagree": 0}}, "all methods": {"on_each_member's_sign": {"agree": 1, "disagree": 1}, "on_each_pair's_order": {"agree": 1, "disagree": 0}}, "HSE06-D3(BJ) against r²SCAN+rVV10": {"on_each_member's_sign": {"agree": 2, "disagree": 0}, "on_each_pair's_order": {"agree": 1, "disagree": 0}, "mean_difference": 0.135, "mean_absolute_difference_as_percent_of_the_mean_size": 24.1, "mean_absolute_difference_in_changes_between_members_as_percent_of_their_mean_size": 13.0}, "rev-vdW-DF2 against r²SCAN+rVV10": {"on_each_member's_sign": {"agree": 2, "disagree": 0}, "on_each_pair's_order": {"agree": 1, "disagree": 0}, "mean_difference": 0.08, "mean_absolute_difference_as_percent_of_the_mean_size": 14.3, "mean_absolute_difference_in_changes_between_members_as_percent_of_their_mean_size": 22.2}, "ωB97M-V against r²SCAN+rVV10": {"on_each_member's_sign": {"agree": 2, "disagree": 0}, "on_each_pair's_order": {"agree": 1, "disagree": 0}, "mean_difference": 0.075, "mean_absolute_difference_as_percent_of_the_mean_size": 13.4, "mean_absolute_difference_in_changes_between_members_as_percent_of_their_mean_size": 1.9}, "CCSD(T) on a cluster against r²SCAN+rVV10": {"on_each_member's_sign": {"agree": 2, "disagree": 0}, "on_each_pair's_order": {"agree": 1, "disagree": 0}, "mean_difference": 0.1, "mean_absolute_difference_as_percent_of_the_mean_size": 17.9, "mean_absolute_difference_in_changes_between_members_as_percent_of_their_mean_size": 7.4}, "RPBE against r²SCAN+rVV10": {"on_each_member's_sign": {"agree": 1, "disagree": 1}, "on_each_pair's_order": {"agree": 1, "disagree": 0}, "mean_difference": 0.2, "mean_absolute_difference_as_percent_of_the_mean_size": 35.7, "mean_absolute_difference_in_changes_between_members_as_percent_of_their_mean_size": 59.3}}}]}